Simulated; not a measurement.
{"formula": "Sr2PdIrO6", "space_group": "C2/m", "property": "surface energy and band edges", "of": {"face": "(0 0 1)", "termination": "half a plane of Pd, with O at 1.08 Å beneath it as cut"}, "method": {"name": "r²SCAN on a slab, with HSE06 for the band edges that are marked so", "program": "dft"}, "notes": ["The cut leaves half of one plane on each side, and a face that ends in a whole plane can have very different values.", "The cut breaks 7.0 Pd–O (2.00 Å) and 7.0 Sr–O (2.46 Å) bonds per nm², for the two new faces together.", "The slab is bare and stoichiometric. A learned potential (PET-OMat) chose its cut and starting positions, from which r²SCAN relaxed it, with its middle held.", "The values leave out spin–orbit coupling.", "The remaining notes are on the crystal's structure and ground state.", "With spin–orbit coupling a gap in r²SCAN is usually too narrow, so it needn't be nearer the real one than the gap without.", "The magnetic orders were compared without spin–orbit coupling, which is strong on Ir, and can change which is lowest.", "r²SCAN can choose the wrong magnetic order, or give one to a crystal that really has none."], "caution": "Some of these results are doubtful; see the notes after them.", "values": {"surface_energy_J_per_m2": null, "ionisation_energy_eV": null, "electron_affinity_eV": null}, "structure": {"cell": {"a": 10.557, "b": 5.388, "c": 5.042, "beta": 109.39}, "sites": [["Sr", "4i", 0.2284, 0, 0.7118], ["Pd", "2a", 0, 0, 0], ["Ir", "2d", 0, 0.5, 0.5], ["O", "4i", 0.326, 0, 0.2273], ["O", "8j", 0.0723, 0.2485, 0.3083]], "relaxed_in": "r²SCAN", "starting_structure": "a calculated one from the Alexandria database", "slab": {"atoms": 100, "thickness_A": 23.8, "surface_cell": {"a": 5.39, "b": 10.56, "gamma": 90.0}}}, "ground_state": {"method": "r²SCAN", "program": "dft", "energy_above_hull_meV_per_atom": 29, "magnetic_order": "antiferromagnetic"}, "notes_on_the_results": {"notes": ["The slab, or the cell that it's set against, may not have kept the crystal's state of spins and orbitals, since the slab has under a quarter of that cell's gap. So its figures are unreliable, and none is given as a value.", "The remaining notes are on the crystal's structure and ground state.", "Without a U, the gap in r²SCAN of a compound with moments on an open d shell can be several times too narrow."], "on_the_method": {"known_error": "None applies, since it gives no value."}}, "run_times": {"this_property": ["The learned potential PET-OMat, first guess at the structure, which DFT may not use (20 atoms): 16 s on 4 vCPUs (AMD EPYC).", "The learned potential PET-OMat, screening and relaxations of candidate slabs, 4 runs: from 73 s (at most 96 atoms, 1 face) to 7.8 min (at most 96 atoms, 11 faces) on 16 vCPUs (AMD EPYC), summing to 18 min.", "r²SCAN relaxation in a fixed cell, 12 runs (spin-polarised, cell with vacuum): from 80 s (60 atoms, 15 k-points, 6 steps) to 8.6 min (100 atoms, 28 k-points, 6 steps) on 16 vCPUs, summing to 46 min.", "r²SCAN single point, 21 runs (spin-polarised): from 21 s (20 atoms, 120 k-points) to 12 min (100 atoms, 66 k-points, cell with vacuum) on 16 vCPUs, summing to 62 min.", "r²SCAN single point with band energies, 5 runs (spin-polarised): from 13 s (20 atoms, 81 k-points, bands at 1 k-point) to 8.3 min (100 atoms, 66 k-points, bands at 18 k-points, cell with vacuum) on 16 vCPUs, summing to 23 min.", "r²SCAN single point with band energies (20 atoms, 24 k-points, bands at 1 k-point, spin-polarised): 25 s on 4 vCPUs (AMD EPYC).", "HSE06 single point with band energies (20 atoms, 24 k-points, bands at 3 k-points, spin-polarised): 56 s on 16 vCPUs (AMD EPYC).", "HSE06 single point, 5 runs (spin-polarised, cell with vacuum): from 4.6 min (60 atoms, 6 k-points) to 17 min (80 atoms, 6 k-points) on 16 vCPUs, summing to 50 min.", "Together these used 54 vCPU-hours.", "These runs were for 5 cuts of its faces together."]}}